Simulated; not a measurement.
{"formula": "YZnPO", "space_group": "R-3m", "property": "phonon spectrum", "method": {"name": "harmonic phonons by finite displacements in r²SCAN", "program": "The DFT code for the forces and phonopy 4.13 for the interpolation, with our own scripts for the force constants and sums", "known_error": "In our tests of r²SCAN on insulators without moments, the highest optical frequency at Γ, without any longitudinal shift, was typically 1.3% from the measured one (91 crystals) and the entropy at 298 K 1.2% (62), with nine in ten within about 6 and 4%, but one soft polar mode was 30% too low."}, "notes": ["The force constants are from frozen waves at 8 distinct wavevectors, on a superlattice that is at least 15 Å across.", "The LO–TO splitting is from Born charges and ε∞ found by perturbation theory with r²SCAN.", "The optical frequencies at Γ are without the shift of the longitudinal modes.", "The sums over the modes are given whether or not the crystal survives to each temperature, and leave out anharmonicity and thermal expansion.", "An instability between the calculated wavevectors could be missed, as could a weak one to a uniform strain.", "The Debye temperature is that of a Debye spectrum with the same mean frequency, and can lie far from the usual one, which rests on the sound waves.", "The dispersion's lines are in the reciprocal axes of the conventional cell, and run from Γ up to the wave that doubles the primitive cell. A point with * is interpolated, which is least sure for the lowest branches, and can make a real mode imaginary. At ζ = 0 the longitudinal modes have their shift for that direction.", "Wavevectors q are in the reciprocal axes of the conventional cell.", "The remaining notes are on the crystal's structure and ground state.", "The gap in r²SCAN is typically 20 to 30% too narrow, by our tests."], "caution": "The crystal's structure or ground state is in some doubt; see the notes after the results.", "values": {"has_imaginary_modes": false, "highest_frequency_cm-1": 578, "optical_frequencies_at_gamma_cm-1": [86, 86, 97, 97, 136, 137, 137, 151, 231, 233, 294, 294, 305, 305, 332, 334, 334, 399, 399, 464, 468], "highest_longitudinal_frequency_at_gamma_cm-1": 578, "frequencies_at_zone_boundary_cm-1": {"q = (0, 0, 3/2)": [44, 44, 62, 62, 94, 99, 107, 107, 135, 135, 141, 240, 294, 294, 305, 305, 321, 325, 335, 335, 398, 398, 464, 578], "q = (0, 1/2, 1)": [83, 91, 114, 114, 115, 134, 156, 157, 164, 168, 221, 244, 262, 282, 286, 315, 325, 328, 352, 362, 367, 413, 481, 502], "q = (1/2, 0, 1/2)": [83, 92, 107, 114, 123, 132, 155, 156, 164, 168, 219, 227, 272, 280, 287, 314, 326, 334, 347, 363, 367, 413, 479, 505]}, "dispersion_cm-1": {"(ζ, 0, 0)": {"ζ = 0": [0, 0, 0, 86, 86, 97, 101, 136, 137, 137, 151, 231, 233, 294, 305, 305, 314, 332, 334, 399, 399, 430, 464, 468], "ζ = 3/8*": [82, 90, 104, 117, 121, 121, 141, 151, 159, 177, 208, 223, 261, 284, 291, 313, 323, 334, 345, 358, 384, 412, 480, 502], "ζ = 3/4": [76, 81, 94, 97, 112, 125, 130, 142, 145, 154, 186, 228, 238, 294, 305, 307, 320, 330, 340, 361, 399, 407, 485, 492], "ζ = 9/8*": [52, 56, 79, 81, 98, 108, 118, 124, 137, 138, 154, 234, 236, 297, 300, 309, 320, 327, 328, 388, 396, 401, 475, 518], "ζ = 3/2": [83, 91, 114, 114, 115, 134, 156, 157, 164, 168, 221, 244, 262, 282, 286, 315, 325, 328, 352, 362, 367, 413, 481, 502]}, "(ζ, ζ, 0)": {"ζ = 0": [0, 0, 0, 86, 86, 97, 101, 136, 137, 137, 151, 231, 233, 294, 305, 305, 314, 332, 334, 399, 399, 430, 464, 468], "ζ = 1/6*": [88, 90, 103, 111, 119, 123, 129, 150, 150, 156, 193, 223, 243, 288, 306, 315, 321, 337, 338, 357, 384, 419, 485, 490], "ζ = 1/4": [94, 108, 112, 127, 136, 138, 145, 156, 157, 183, 212, 219, 251, 278, 296, 325, 329, 341, 343, 348, 371, 428, 490, 490], "ζ = 1/3*": [102, 103, 111, 141, 142, 148, 151, 156, 166, 189, 216, 216, 251, 273, 295, 328, 328, 336, 341, 358, 366, 436, 488, 489], "ζ = 1/2": [83, 91, 114, 114, 115, 134, 156, 157, 164, 168, 221, 244, 262, 282, 286, 315, 325, 328, 352, 362, 367, 413, 481, 502]}, "(0, 0, ζ)": {"ζ = 0": [0, 0, 0, 86, 86, 97, 97, 136, 137, 137, 153, 233, 294, 294, 305, 305, 314, 332, 334, 334, 399, 399, 464, 578], "ζ = 3/8*": [14, 14, 26, 82, 82, 100, 100, 135, 137, 137, 150, 234, 294, 294, 305, 305, 315, 331, 334, 334, 399, 399, 464, 578], "ζ = 3/4*": [26, 26, 50, 75, 75, 103, 103, 129, 136, 136, 144, 237, 294, 294, 305, 305, 317, 329, 334, 334, 398, 398, 464, 578], "ζ = 9/8*": [38, 38, 67, 67, 74, 106, 106, 116, 136, 136, 141, 239, 294, 294, 305, 305, 319, 327, 335, 335, 398, 398, 464, 578], "ζ = 3/2": [44, 44, 62, 62, 94, 99, 107, 107, 135, 135, 141, 240, 294, 294, 305, 305, 321, 325, 335, 335, 398, 398, 464, 578]}}, "density_of_states": {"bin_width_cm-1": 40, "percent_of_modes": [0, 2, 16, 19, 6, 8, 5, 11, 16, 5, 4, 1, 7, 0, 0]}, "mean_frequency_cm-1": 248, "mean_frequency_by_element_cm-1": {"Y": 172, "Zn": 147, "P": 287, "O": 386}, "debye_temperature_of_the_mean_frequency_K": 476, "widest_gap_cm-1": 28, "branch_groups": [{"branches": 22, "range_cm-1": [0, 436], "kinetic_energy_percent": {"Zn": 27, "P": 27, "Y": 27, "O": 19}}, {"branches": 2, "range_cm-1": [464, 578], "kinetic_energy_percent": {"O": 94}}], "zero_point_energy_meV_per_atom": 46.1, "vibrational_free_energy_meV_per_atom": {"50 K": 46, "100 K": 44, "200 K": 31, "298 K": 8, "600 K": -100, "1000 K": -302}, "vibrational_entropy_J_per_K_mol_atoms": {"50 K": 1.8, "100 K": 7.1, "200 K": 17.6, "298 K": 25.8, "600 K": 41.9, "1000 K": 54.4}, "isochoric_heat_capacity_J_per_K_mol_atoms": {"50 K": 4.4, "100 K": 11.3, "200 K": 18.8, "298 K": 21.7, "600 K": 24.1, "1000 K": 24.6}, "isochoric_specific_heat_at_298_K_J_per_g_K": 0.432, "mean_on_site_force_constant_N_per_m": {"Y": 181, "Zn": 103, "P": 162, "O": 149}, "rms_displacement_along_one_axis_at_298_K_Å": {"Y": 0.069, "Zn": 0.092, "P": 0.077, "O": 0.078}, "rms_displacement_along_one_axis_at_0_K_Å": {"Y": 0.036, "Zn": 0.046, "P": 0.047, "O": 0.056}, "rms_displacement_by_axis_at_298_K_Å": {"Y": {"c": 0.069, "perpendicular to c": 0.069}, "Zn": {"c": 0.101, "perpendicular to c": 0.087}, "P": {"c": 0.077, "perpendicular to c": 0.076}, "O": {"c": 0.074, "perpendicular to c": 0.08}}}, "structure": {"cell": {"a": 3.875, "c": 30.299}, "sites": [["Y", "6c", 0, 0, 0.1203], ["Zn", "6c", 0, 0, 0.3037], ["P", "6c", 0, 0, 0.3877], ["O", "6c", 0, 0, 0.1945]], "relaxed_in": "r²SCAN", "starting_structure": "a calculated one from the Materials Project"}, "ground_state": {"method": "r²SCAN", "program": "dft", "energy_above_hull_meV_per_atom": 0, "magnetic_order": "none"}, "notes_on_the_results": {"notes": ["The zone's boundary is listed only where a wave doubles the cell. The softest mode there has 63% of its kinetic energy on Y and 17% on Zn, and moves the atoms mostly perpendicular to c.", "The remaining notes are on the crystal's structure and ground state.", "Learned potentials relaxed some other structures of this formula and put them higher, and DFT didn't calculate them, so one may still be lower."]}, "run_times": {"this_property": ["r²SCAN single point, 9 runs (8 atoms, 256 k-points): 9 to 29 s each on 4 vCPUs (AMD EPYC), summing to 3.8 min.", "r²SCAN single point, 48 runs: from 14 s (16 atoms, 128 k-points) to 48 s (32 atoms, 64 k-points) on 16 vCPUs (AMD EPYC), summing to 23 min.", "r²SCAN DFPT permittivity and Born charges with their ground state (8 atoms, 121 k-points, further k-points of its own for the field's response): 18 s on 16 vCPUs (AMD EPYC).", "phonopy, phonon spectrum and thermal properties from given force constants (8 atoms): 3 s on 4 vCPUs (Intel Xeon).", "phonopy, phonon density of states from given force constants (8 atoms): 2 s on 4 vCPUs (Intel Xeon).", "phonopy, phonon dispersion from given force constants (8 atoms): 2 s on 4 vCPUs (Intel Xeon).", "Together these used 6.6 vCPU-hours."]}}